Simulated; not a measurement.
{"formula": "BaMnPF", "space_group": "P4/nmm", "property": "surface energy and band edges", "of": {"face": "(0 0 1)", "terminations": ["half a plane of Ba, with 2 F at 1.59 Å beneath it as cut", "half a plane of Ba, with P at 1.83 Å beneath it as cut"]}, "method": {"name": "r²SCAN on a slab", "program": "dft"}, "notes": ["The cut leaves half of one plane on each side, and a face that ends in a whole plane can have very different values.", "The cut breaks 11.5 Ba–F (2.62 Å) and 11.5 Ba–P (3.47 Å) bonds per nm², for the two new faces together.", "The slab's two sides differ, so its energy and stress are their means, and any pair of numbers is in the order of the terminations.", "The slab is bare and stoichiometric. A learned potential (PET-OMat) chose its cut and starting positions, from which r²SCAN relaxed it, with its middle held.", "The remaining notes are on the crystal's structure and ground state.", "r²SCAN can choose the wrong magnetic order, or give one to a crystal that really has none."], "caution": "Some of these results are doubtful; see the notes after them.", "structure": {"origin_choice": 2, "cell": {"a": 4.166, "c": 9.523}, "sites": [["Ba", "2c", 0.25, 0.25, 0.3329], ["Mn", "2a", 0.75, 0.25, 0], ["P", "2c", 0.25, 0.25, 0.8593], ["F", "2b", 0.75, 0.25, 0.5]], "relaxed_in": "r²SCAN", "starting_structure": "a measured one from the Crystallography Open Database", "slab": {"atoms": 48, "thickness_A": 28.6, "surface_cell": {"a": 5.89, "b": 5.89, "gamma": 90.0}}}, "values": {"mean_surface_energy_J_per_m2": null, "ionisation_energy_eV": null, "electron_affinity_eV": null}, "ground_state": {"method": "r²SCAN", "program": "dft", "energy_above_hull_meV_per_atom": 0, "magnetic_order": "antiferromagnetic"}, "notes_on_the_results": {"notes": ["Those differ slightly, which adds to the error of any difference between the runs, and can by itself fail a check.", "The slab, or the cell that it's set against, may not have kept the crystal's state of spins and orbitals, since the slab has under a quarter of that cell's gap. So its figures are unreliable, and none is given as a value.", "The remaining notes are on the crystal's structure and ground state.", "Without a U, the gap in r²SCAN of a compound with moments on an open d shell can be several times too narrow."], "on_the_method": {"known_error": "None applies, since it gives no value."}}, "run_times": {"this_property": ["The learned potential PET-OMat, first guess at the structure, which DFT may not use (8 atoms): 11 s on 4 vCPUs (Intel Xeon).", "The learned potential PET-OMat, screening and relaxations of candidate slabs, 3 runs (at most 96 atoms): from 29 s (1 face) to 2.3 min (12 faces) on 16 vCPUs, summing to 3.5 min.", "r²SCAN relaxation in a fixed cell, 4 runs (8 k-points, spin-polarised, cell with vacuum): from 25 s (24 atoms, 6 steps) to 2.5 min (32 atoms, 6 steps) on 16 vCPUs, summing to 5.2 min.", "r²SCAN single point, 5 runs (spin-polarised): from 14 s (24 atoms, 10 k-points, cell with vacuum) to 2.5 min (48 atoms, 10 k-points, cell with vacuum) on 16 vCPUs, summing to 4.5 min.", "r²SCAN single point, 5 runs (spin-polarised): from 23 s (8 atoms, 80 k-points) to 85 s (24 atoms, 6 k-points, cell with vacuum) on 4 vCPUs (Intel Xeon), summing to 3.4 min.", "r²SCAN single point with band energies, 2 runs (10 k-points, bands at 21 k-points, spin-polarised, cell with vacuum): 64 s (40 atoms) and 87 s (48 atoms) on 16 vCPUs (AMD EPYC).", "r²SCAN single point with band energies (8 atoms, 75 k-points, bands at 1 k-point, spin-polarised): 12 s on 4 vCPUs (Intel Xeon).", "HSE06 single point with band energies (8 atoms, 75 k-points, bands at 2 k-points, spin-polarised): 47 s on 16 vCPUs (Intel Xeon).", "HSE06 single point, 2 runs (spin-polarised, cell with vacuum): 57 s (24 atoms, 6 k-points) and 72 s (32 atoms, 3 k-points) on 16 vCPUs (AMD EPYC).", "r²SCAN single point, 4 runs (spin-polarised, cell with vacuum): from 4.8 min (32 atoms, 100 k-points) to 36 min (48 atoms, 100 k-points) on 16 vCPUs, summing to 67 min.", "r²SCAN relaxation in a fixed cell, 3 runs (spin-polarised, cell with vacuum): from 6.4 min (32 atoms, 49 k-points, 2 steps) to 28 min (48 atoms, 49 k-points, 5 steps) on 16 vCPUs, summing to 41 min.", "r²SCAN single point with band energies (48 atoms, 100 k-points, bands at 24 k-points, spin-polarised, cell with vacuum): 44 min on 16 vCPUs (AMD EPYC).", "Together these used 46 vCPU-hours.", "These runs were for 3 cuts of its faces together."]}}